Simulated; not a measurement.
{"property": "binding energies and charge levels of a defect pair", "host": "bixbyite Sc₂O₃", "formula": "Sc2O3", "space_group": "Ia-3", "defect": "Mg on a site of Sc next to N on a site of O", "symbol": "Mg_Sc–N_O", "method": "The defects' values and the gaps are calculated by DFT, and not measured. The main ones are the hybrid HSE06's, with PBE0's and r²SCAN's beside them where those were obtained. The program is the DFT code, a plane-wave PAW code, at 420 eV, with one mean-value k-point in each supercell. In every functional the cell is held at r²SCAN's lattice, and the host's sites and the distances between them are r²SCAN's. At each charge r²SCAN relaxed many starts in the small cell (sites, bonds made or broken, spins and random moves), and the best of those in the main cell. HSE06 then relaxed the best few at the charges that might be stable, with further starts where a carrier might settle on one atom. PBE0, whose gap is wider, relaxed HSE06's lowest states again. Charged cells have Kumagai and Oba's correction (Phys. Rev. B 89, 195205), by our own code, with the static permittivity. Band edges are the perfect crystal's in the same functional, a hybrid's from a coarse mesh plus r²SCAN's change to a fine one, and they aren't shifted to the measured gap. As a check of the size, r²SCAN's lowest structures were relaxed again in the large cell. There is no spin–orbit coupling, dispersion term or vibrational energy. Each run's spin is collinear and fixed. Open shells with no net spin were tried only on dangling bonds in a covalent crystal, or where some moments had turned over by themselves. Holes on separate anions were mostly tried only with parallel spins, so their net spin is undecided.", "known_error": "Against 60 measured levels of pairs, most of them in Si and none a deep one in an oxide, this method's HSE06 missed by 0.09 eV on average and by at most 0.42, so close levels or spins may be in the wrong order, and 14 of the 60 came out metastable or at or beyond a band's edge. Against 18 measured binding energies HSE06 missed by 0.21 eV on average and by at most 0.74, nearly always binding too strongly. Other functionals' values weren't checked against measurements. Levels in wide-gap oxides and nitrides are probably less sure, since they move with the share of exact exchange. The large cell moved about 95% of r²SCAN's levels and bindings by 0.09 eV or less, though it tends to move a layered host's further. Searching 61 defects again, with three times the random moves, found a lower state in HSE06 for 5 of them, by 0.2 to 0.5 eV, and at 7 of 183 stable charges.", "definitions": "The two parts are nearest neighbours of their kinds of site, and an interstitial lies beside its partner or on an atom beside it. A binding energy is the separate parts' energy less the pair's, so it's positive where they attract. At a fixed charge the parts share it in the cheapest way that their counted states allow, which may leave a hole (h⁺) or an electron (e⁻) to the crystal. At a given Fermi level each has its own stable charge, and electrons come and go at that level. A neutral defect is the lowest of its neutral state and its charged ones with their carriers given to the crystal, at the band's edge or self-trapped. Each charge has the lowest sites, shape and spin that were found for it, so a level may join states on unlike sites. Levels are thermodynamic. Stable charges, structures and unlabelled values are HSE06's. A level at or just beyond an edge is of a localised state, and may lie inside the real gap, above all where HSE06's is too narrow. Another functional's values are for the same charges, from its own valence band, and may lie outside its own gap. They're left out where no such state was obtained in it, or its lowest isn't counted. A state isn't counted if a carrier has over 30% of its weight spread on the far half of the atoms, so shallow, hydrogen-like levels are missing, and such a donor or acceptor shows as charged across the gap. Nor is one in which the host breaks down at an extreme charge, by joining its anions with more holes than the parts bring or by further atoms leaving their sites, though most that have a milder charge's shape do count, as do most pairs with v_O at +2. Such states weren't searched in full. A state's energy is its cell's less the perfect cell's, with its electrons exchanged at the valence band's top and no reservoir for its atoms. Its nearest atoms are in Å from its middle. An atom's moment is the spin in its share of the cell, which can be a neighbour's dangling bond's. A small v is a vacancy.", "notes_with_values_in_HSE06_unless_they_name_another_method": ["Some of these results are doubtful; see the notes after them."], "band_gap_eV": {"HSE06": 5.7, "PBE0": 6.45, "r2SCAN": 4.44}, "binding_energies": {"at_fixed_charge": [{"reaction": "Mg_Sc(0) + N_O(+4) → Mg_Sc–N_O(+4)", "binding_eV": {"HSE06": 1.54, "PBE0": 1.53}}, {"reaction": "Mg_Sc(-1) + N_O(+4) → Mg_Sc–N_O(+3)", "binding_eV": {"HSE06": 1.62, "PBE0": 1.63, "r2SCAN": 1.55, "r2SCAN_in_the_large_cell": 1.5}}, {"reaction": "Mg_Sc(-1) + N_O(+3) → Mg_Sc–N_O(+2)", "binding_eV": {"HSE06": 1.84, "PBE0": 1.85, "r2SCAN": 1.74, "r2SCAN_in_the_large_cell": 1.69}}, {"reaction": "Mg_Sc(-1) + N_O(+2) → Mg_Sc–N_O(+1)", "binding_eV": {"HSE06": 0.82, "PBE0": 0.83, "r2SCAN": 0.79, "r2SCAN_in_the_large_cell": 0.76}}, {"reaction": "Mg_Sc(-1) + N_O(+1) → Mg_Sc–N_O(0)", "binding_eV": {"HSE06": 0.48, "PBE0": 0.48, "r2SCAN": 0.46, "r2SCAN_in_the_large_cell": 0.44}}, {"reaction": "Mg_Sc(-1) + N_O(0) → Mg_Sc–N_O(-1)", "binding_eV": {"HSE06": 0.08, "PBE0": 0.08, "r2SCAN": 0.05, "r2SCAN_in_the_large_cell": 0.05}}, {"reaction": "Mg_Sc(-1) + N_O(-1) → Mg_Sc–N_O(-2)", "binding_eV": {"HSE06": -0.57, "PBE0": -0.57, "r2SCAN": -0.56, "r2SCAN_in_the_large_cell": -0.56}}], "by_fermi_level_in_HSE06": [{"fermi_level": "the host's own trapped hole's", "reaction": "Mg_Sc(+1) + N_O(+4) + e⁻ → Mg_Sc–N_O(+4)", "doubt": "Undecided, since in HSE06 it would move by -0.9 eV with the rearranged states that aren't counted.", "binding_eV": {"HSE06": 1.22}}, {"fermi_level": "mid-gap", "reaction": "Mg_Sc(-1) + N_O(-1) → Mg_Sc–N_O(-2)", "binding_eV": {"HSE06": -0.57}}, {"fermi_level": "the conduction band's bottom", "reaction": "Mg_Sc(-1) + N_O(-1) → Mg_Sc–N_O(-2)", "binding_eV": {"HSE06": -0.57}}], "between_neutral_defects_in_HSE06": {"binding_eV": {"HSE06": 1.65}, "with_their_carriers_in_the_crystal": []}, "further_apart_in_r2SCAN": {"charge": -2, "about": "Some pairings beyond nearest neighbours, on the nearest pair's kinds of site, each relaxed once at its spin, with no search. A negative energy means that it's bound more strongly.", "pairings": [{"sites_apart_Å": 3.87, "energy_above_the_nearest_pair_eV": {"r2SCAN": -0.36}}, {"sites_apart_Å": 4.0, "energy_above_the_nearest_pair_eV": {"r2SCAN": -0.34}}, {"sites_apart_Å": 4.41, "energy_above_the_nearest_pair_eV": {"r2SCAN": -0.35}}]}}, "stable_charges_in_HSE06": [4, 3, 2, 1, 0, -1, -2], "charge_transition_levels": [{"transition": "(+4/+3)", "above_valence_band_eV": {"HSE06": 0.62, "PBE0": 0.98, "r2SCAN": -0.15, "r2SCAN_in_the_large_cell": -0.1}, "below_conduction_band_in_HSE06_eV": 5.08}, {"transition": "(+3/+2)", "above_valence_band_eV": {"HSE06": 1.23, "PBE0": 1.61, "r2SCAN": 0.36, "r2SCAN_in_the_large_cell": 0.4}, "below_conduction_band_in_HSE06_eV": 4.46}, {"transition": "(+2/+1)", "above_valence_band_eV": {"HSE06": 2.17, "PBE0": 2.55, "r2SCAN": 1.4, "r2SCAN_in_the_large_cell": 1.41}, "below_conduction_band_in_HSE06_eV": 3.52}, {"transition": "(+1/0)", "above_valence_band_eV": {"HSE06": 2.21, "PBE0": 2.59, "r2SCAN": 1.41, "r2SCAN_in_the_large_cell": 1.43}, "below_conduction_band_in_HSE06_eV": 3.49}, {"transition": "(0/-1)", "above_valence_band_eV": {"HSE06": 2.28, "PBE0": 2.65, "r2SCAN": 1.37, "r2SCAN_in_the_large_cell": 1.38}, "below_conduction_band_in_HSE06_eV": 3.42}, {"transition": "(-1/-2)", "above_valence_band_eV": {"HSE06": 2.84, "PBE0": 3.23, "r2SCAN": 2.07, "r2SCAN_in_the_large_cell": 2.07}, "below_conduction_band_in_HSE06_eV": 2.86}], "parts_alone": {"Mg_Sc": {"stable_charges_in_HSE06": [1, 0, -1], "charge_transition_levels": [{"transition": "(+1/0)", "above_valence_band_eV": {"HSE06": 0.51, "PBE0": 0.88}, "below_conduction_band_in_HSE06_eV": 5.19}, {"transition": "(0/-1)", "above_valence_band_eV": {"HSE06": 0.71, "PBE0": 1.08}, "below_conduction_band_in_HSE06_eV": 4.99}]}, "N_O": {"stable_charges_in_HSE06": [4, 2, 0, -1], "charge_transition_levels": [{"transition": "(+4/+2)", "above_valence_band_eV": {"HSE06": 1.3, "PBE0": 1.68, "r2SCAN": 0.5, "r2SCAN_in_the_large_cell": 0.53}, "below_conduction_band_in_HSE06_eV": 4.39}, {"transition": "(+2/0)", "above_valence_band_eV": {"HSE06": 1.87, "PBE0": 2.25, "r2SCAN": 1.02, "r2SCAN_in_the_large_cell": 1.05}, "below_conduction_band_in_HSE06_eV": 3.83}, {"transition": "(0/-1)", "above_valence_band_eV": {"HSE06": 2.19, "PBE0": 2.58, "r2SCAN": 1.45, "r2SCAN_in_the_large_cell": 1.45}, "below_conduction_band_in_HSE06_eV": 3.51}], "levels_of_metastable_charges_between": [{"transition": "(+4/+3)", "above_valence_band_eV": {"HSE06": 1.45, "PBE0": 1.83, "r2SCAN": 0.55, "r2SCAN_in_the_large_cell": 0.59}, "below_conduction_band_in_HSE06_eV": 4.25}, {"transition": "(+3/+2)", "above_valence_band_eV": {"HSE06": 1.15, "PBE0": 1.53, "r2SCAN": 0.44, "r2SCAN_in_the_large_cell": 0.48}, "below_conduction_band_in_HSE06_eV": 4.54}, {"transition": "(+2/+1)", "above_valence_band_eV": {"HSE06": 1.87, "PBE0": 2.25, "r2SCAN": 1.09, "r2SCAN_in_the_large_cell": 1.11}, "below_conduction_band_in_HSE06_eV": 3.83}, {"transition": "(+1/0)", "above_valence_band_eV": {"HSE06": 1.87, "PBE0": 2.24, "r2SCAN": 0.96, "r2SCAN_in_the_large_cell": 0.99}, "below_conduction_band_in_HSE06_eV": 3.83}]}}, "states": [{"method": "HSE06", "charge": 4, "stable_for_fermi_levels_eV": [0.0, 0.62], "net_spin_μB": 0, "structure": "One O lies between the sites, with 1 N at 1.24 Å, 3 O at 2.08 to 2.68 Å and 3 Sc at 2.20 to 2.67 Å. One Mg lies 0.52 Å from a 6-fold site of Sc, with 5 O at 1.96 to 2.15 Å and 1 N at 2.48 Å. One N lies between the sites, with 2 O at 1.24 Å, 1 Mg at 2.48 Å and 2 Sc at 2.66 to 2.88 Å. A 4-fold site of O is empty, 1.14 Å from the O, 4.65 Å from the Mg and 2.34 Å from the N. A 4-fold site of O is empty, 2.23 Å from the O, 2.50 Å from the Mg and 1.33 Å from the N. The two empty sites are 3.23 Å apart.", "energy_eV": {"HSE06": 396.094}, "of_which_Kumagai_Oba_correction_eV": 1.395, "nearest_atoms": ["O 0.86 0.62 0.22", "Mg -2.40 -0.31 -0.75", "N 0.03 -0.15 -0.29", "O -0.42 0.26 -1.37", "O -2.94 -1.73 0.48", "O -3.02 1.13 -1.93", "O -2.65 -1.61 -2.28", "O -2.61 0.97 0.82", "Sc 1.08 -0.45 2.13", "Sc 0.98 2.43 -1.15", "Sc 3.11 -0.42 -0.78", "Sc -1.65 -2.50 1.84", "Sc 1.09 -2.97 -0.44", "Sc 3.62 1.93 1.95", "O 4.32 0.71 0.42", "O -0.41 -3.75 0.75", "O 2.22 1.00 -2.06", "O 2.20 -1.59 0.79", "O 2.32 0.70 3.09", "O 0.08 3.21 0.46", "O -0.07 -1.77 3.02", "O -0.38 0.91 2.70", "Sc -4.00 -0.32 -3.19", "O 1.89 -1.72 -1.91", "Sc -3.98 -2.78 -1.08"], "next_state_found": {"method": "HSE06", "higher_by_eV": {"HSE06": 0.19}, "net_spin_μB": 0, "structure": "One Mg lies 0.36 Å from a 6-fold site of Sc, with 5 O at 1.95 to 2.21 Å. One N lies between the sites, with 2 O at 1.22 to 1.26 Å and 2 Sc at 2.38 to 2.63 Å. A 4-fold site of O is empty, 2.32 Å from the Mg and 2.03 Å from the N. Those two atoms are 2.78 Å apart. Of the host's other atoms, these have drawn apart: Sc–O from 2.12 to 2.82 Å and O–Sc from 2.16 to 2.90 Å."}}, {"method": "HSE06", "charge": 3, "stable_for_fermi_levels_eV": [0.62, 1.23], "net_spin_μB": 1, "structure": "One Mg lies on a 6-fold site of Sc, with 5 O at 1.99 to 2.22 Å. One N lies between the sites, with 2 O at 1.32 to 1.36 Å and 3 Sc at 2.35 to 2.79 Å. A 4-fold site of O is empty, 2.31 Å from the Mg and 1.96 Å from the N. Those two atoms are 2.63 Å apart. Its largest moments, in μB, are 0.64 on N, 0.17 on O and 0.12 on O.", "energy_eV": {"HSE06": 396.713}, "of_which_Kumagai_Oba_correction_eV": 0.73, "nearest_atoms": ["Mg -0.86 -0.12 1.24", "N 0.07 -0.68 -1.15", "O -0.99 -1.29 -0.64", "O 0.45 -1.35 -2.27", "O -1.93 -1.54 2.12", "O -1.50 1.19 2.60", "O 0.78 -0.97 1.98", "O -1.71 1.21 -0.15", "Sc -0.45 2.02 -1.57", "Sc 2.30 -0.10 -1.60", "Sc 2.25 2.54 0.74", "O 0.75 3.29 -0.47", "O 3.33 1.20 -0.51", "Sc -0.38 -3.23 -1.49", "O 1.13 1.22 -2.74", "O -1.58 0.83 -2.91"], "next_state_found": {"method": "HSE06", "higher_by_eV": {"HSE06": 0.21}, "net_spin_μB": 1, "structure": "One O lies between the sites, with 1 N at 1.34 Å, 3 Sc at 2.12 to 2.44 Å and 3 O at 2.18 to 2.66 Å. One Mg lies 0.35 Å from a 6-fold site of Sc, with 5 O at 1.99 to 2.10 Å and 1 N at 2.40 Å. One N lies between the sites, with 2 O at 1.34 Å, 1 Mg at 2.40 Å and 3 Sc at 2.58 to 2.83 Å. A 4-fold site of O is empty, 1.02 Å from the O, 4.49 Å from the Mg and 2.34 Å from the N. A 4-fold site of O is empty, 2.30 Å from the O, 2.38 Å from the Mg and 1.31 Å from the N. The two empty sites are 3.23 Å apart. Its largest moments, in μB, are 0.62 on N, 0.16 on O and 0.16 on O."}}, {"method": "HSE06", "charge": 2, "stable_for_fermi_levels_eV": [1.23, 2.17], "net_spin_μB": 2, "structure": "One Mg lies 0.47 Å from a 6-fold site of Sc, with 5 O at 1.97 to 2.18 Å and 1 N at 2.26 Å. One N lies 0.84 Å from a 4-fold site of O, with 1 O at 1.25 Å, 1 Mg at 2.26 Å and 2 Sc at 2.50 to 2.53 Å. Those two atoms are 2.26 Å apart. Of the host's other atoms, these have drawn apart: O–Sc from 2.16 to 3.04 Å. Its largest moments, in μB, are 1.27 on N and 0.55 on O.", "energy_eV": {"HSE06": 397.948}, "of_which_Kumagai_Oba_correction_eV": 0.281, "nearest_atoms": ["Mg -1.09 -0.20 0.23", "N 1.09 0.20 -0.23", "O 1.00 -0.63 0.69", "O -1.73 -1.63 1.42", "O -1.72 1.22 -0.97", "O -1.39 1.10 1.78", "O -1.38 -1.50 -1.33", "Sc 2.32 -0.26 -2.36", "Sc 2.34 2.40 -0.05", "O 3.52 1.11 -1.28", "O 3.18 1.22 1.42", "O 3.18 -1.61 -0.99"], "next_state_found": {"method": "HSE06", "higher_by_eV": {"HSE06": 0.92}, "net_spin_μB": 0, "structure": "One Mg lies on a 6-fold site of Sc, with 5 O at 2.00 to 2.14 Å and 1 N at 2.57 Å. One N lies between the sites, with 2 O at 1.43 to 1.47 Å and 5 Sc at 2.26 to 2.87 Å. A 4-fold site of O is empty, 2.29 Å from the Mg and 1.86 Å from the N. Those two atoms are 2.57 Å apart."}}, {"method": "HSE06", "charge": 1, "stable_for_fermi_levels_eV": [2.17, 2.21], "net_spin_μB": 1, "structure": "One Mg lies 0.30 Å from a 6-fold site of Sc, with 5 O at 2.00 to 2.12 Å and 1 N at 2.24 Å. One N lies 0.77 Å from a 4-fold site of O, with 1 O at 1.38 Å, 1 Mg at 2.24 Å and 2 Sc at 2.30 to 2.31 Å. Those two atoms are 2.24 Å apart. Of the host's other atoms, these have drawn apart: O–Sc from 2.16 to 3.04 Å. Its largest moments, in μB, are 0.68 on N and 0.21 on O.", "energy_eV": {"HSE06": 400.121}, "of_which_Kumagai_Oba_correction_eV": 0.035, "nearest_atoms": ["Mg -1.06 -0.24 0.27", "N 1.06 0.24 -0.27", "O 0.96 -0.67 0.76", "O -1.86 -1.65 1.45", "O -1.86 1.17 -0.92", "O -1.53 1.08 1.82", "O -1.53 -1.55 -1.30", "Sc 2.11 -0.31 -2.24", "Sc 2.12 2.28 0.00", "O 3.42 1.06 -1.25", "O 3.08 1.20 1.46", "O 3.08 -1.67 -0.94"], "next_state_found": {"method": "HSE06", "higher_by_eV": {"HSE06": 0.08}, "net_spin_μB": 1, "structure": "One Mg lies on a 6-fold site of Sc, with 5 O at 1.96 to 2.14 Å. One N lies 0.83 Å from a 4-fold site of O, with 1 O at 1.36 Å and 3 Sc at 2.09 to 2.46 Å. Those two atoms are 3.13 Å apart. Of the host's other atoms, these have drawn apart: Sc–O from 2.16 to 2.98 Å. Its largest moments, in μB, are 0.69 on N and 0.23 on O."}}, {"method": "HSE06", "charge": 0, "stable_for_fermi_levels_eV": [2.21, 2.28], "net_spin_μB": 0, "structure": "One Mg lies on a 6-fold site of Sc, with 5 O at 1.98 to 2.14 Å. One N lies 0.75 Å from a 4-fold site of O, with 1 O at 1.53 Å and 3 Sc at 2.03 to 2.24 Å. Those two atoms are 3.06 Å apart. Of the host's other atoms, these have drawn apart: Sc–O from 2.16 to 2.92 Å.", "energy_eV": {"HSE06": 402.328}, "of_which_Kumagai_Oba_correction_eV": 0, "nearest_atoms": ["Mg 0.86 -1.01 0.75", "N -0.86 1.01 -0.75", "O -1.89 2.15 -0.75", "O 2.32 -1.90 1.75", "Sc -1.30 1.50 1.18", "O 2.16 0.06 -0.43", "O 0.03 -2.11 -0.86", "O 0.07 0.35 2.16", "O -0.40 -2.34 1.86", "Sc -1.38 -0.89 -1.81", "Sc 1.09 1.25 -1.82", "O -0.05 0.02 -3.21", "O 0.09 2.74 -2.84", "O -2.78 0.35 -2.84"], "next_state_found": {"method": "HSE06", "higher_by_eV": {"HSE06": 0.31}, "net_spin_μB": 0, "structure": "One Mg lies on a 6-fold site of Sc, with 5 O at 2.12 to 2.18 Å and 1 N at 2.24 Å. One N lies 0.65 Å from a 4-fold site of O, with 1 O at 1.55 Å, 3 Sc at 2.04 to 2.86 Å and 1 Mg at 2.24 Å. Those two atoms are 2.24 Å apart. Of the host's other atoms, these have drawn apart: Sc–O from 2.16 to 3.00 Å."}}, {"method": "HSE06", "charge": -1, "stable_for_fermi_levels_eV": [2.28, 2.84], "net_spin_μB": 1, "structure": "One Mg lies on a 6-fold site of Sc, with 5 O at 2.02 to 2.17 Å and 1 N at 2.42 Å. One N lies on a 4-fold site of O, with 3 Sc at 2.08 to 2.14 Å and 1 Mg at 2.42 Å. Those two atoms are 2.42 Å apart. Its largest moments, in μB, are 0.83 on N.", "energy_eV": {"HSE06": 404.604}, "of_which_Kumagai_Oba_correction_eV": 0.165, "nearest_atoms": ["Mg 0.65 -0.79 0.64", "N -0.65 0.79 -0.64", "O 2.12 -1.71 1.69", "O 2.07 0.21 -0.49", "Sc -1.52 1.72 1.01", "Sc 0.96 1.38 -1.88", "Sc -1.49 -0.76 -1.86", "O -0.14 -2.03 -0.93", "O -0.14 0.57 2.11", "O -0.59 -2.15 1.79", "O -2.48 2.80 -0.56", "O -0.22 0.20 -3.31"], "next_state_found": {"method": "HSE06", "higher_by_eV": {"HSE06": 0.12}, "net_spin_μB": 1, "structure": "One Mg lies on a 6-fold site of Sc, with 5 O at 2.11 to 2.18 Å and 1 N at 2.21 Å. One N lies on a 4-fold site of O, with 3 Sc at 2.08 to 2.25 Å and 1 Mg at 2.21 Å. Those two atoms are 2.21 Å apart. Its largest moments, in μB, are 0.82 on N."}}, {"method": "HSE06", "charge": -2, "stable_for_fermi_levels_eV": [2.84, 5.7], "net_spin_μB": 0, "structure": "One Mg lies on a 6-fold site of Sc, with 1 N at 2.12 Å and 5 O at 2.16 to 2.19 Å. One N lies on a 4-fold site of O, with 3 Sc at 1.99 to 2.06 Å and 1 Mg at 2.12 Å. Those two atoms are 2.12 Å apart.", "energy_eV": {"HSE06": 407.442}, "of_which_Kumagai_Oba_correction_eV": 0.538, "nearest_atoms": ["Mg 0.64 0.48 0.70", "N -0.64 -0.48 -0.70", "Sc -2.10 0.45 -1.69", "Sc 0.63 -1.90 -1.36", "Sc -1.72 -1.56 0.68", "O 1.64 1.91 -0.58", "O -0.29 -0.91 2.08", "O -0.75 1.81 1.71", "O 1.97 1.45 2.13", "O 2.13 -0.82 -0.24", "O -0.72 -3.19 -0.19", "O -3.39 -0.89 -0.57", "O -0.63 1.48 -2.85"], "next_state_found": {"method": "HSE06", "higher_by_eV": {"HSE06": 0.04}, "net_spin_μB": 0, "structure": "One Mg lies on a 6-fold site of Sc, with 1 N at 2.07 Å and 5 O at 2.10 to 2.24 Å. One N lies on a 4-fold site of O, with 3 Sc at 2.02 to 2.06 Å and 1 Mg at 2.07 Å. Those two atoms are 2.07 Å apart."}}], "search": {"charges_tried": [-4, -3, -2, -1, 0, 1, 2, 3, 4, 5, 6, 7, 8], "r2SCAN_relaxations_in_the_small_cell": 726, "r2SCAN_relaxations_in_the_main_cell": 79, "HSE06_relaxations": 38}, "host_crystal": {"lattice": "relaxed in r²SCAN", "primitive_cell_Å": ["4.9176 4.9176 4.9176", "4.9176 -4.9176 -4.9176", "-4.9176 4.9176 -4.9176"], "atoms_Å": ["Sc 0.0000 0.0000 0.0000", "Sc 0.0000 4.9176 0.0000", "Sc 0.0000 0.0000 -4.9176", "Sc 4.9176 0.0000 0.0000", "Sc -2.1054 4.9176 -2.4588", "Sc 7.0231 0.0000 -2.4588", "Sc 2.1054 0.0000 -2.4588", "Sc 2.8122 4.9176 -2.4588", "Sc 2.4588 2.8122 0.0000", "Sc 2.4588 2.1054 -4.9176", "Sc 7.3764 2.1054 0.0000", "Sc -2.4588 2.8122 -4.9176", "Sc 0.0000 2.4588 -7.0231", "Sc 4.9176 2.4588 2.1054", "Sc 4.9176 2.4588 -2.8122", "Sc 0.0000 2.4588 -2.1054", "O 0.9392 1.3915 -3.6275", "O 3.9784 3.5261 -1.2901", "O -0.9392 3.5261 -3.6275", "O 5.8568 1.3915 -1.2901", "O 0.9392 8.4438 -1.2901", "O 3.9784 -3.5261 -3.6275", "O -0.9392 6.3091 -1.2901", "O 5.8568 -1.3915 -3.6275", "O 1.2901 5.8568 -3.5261", "O 3.6275 -0.9392 -1.3915", "O 1.2901 3.9784 -1.3915", "O 3.6275 0.9392 -3.5261", "O 3.6275 5.8568 3.5261", "O 1.2901 -0.9392 -8.4438", "O 3.6275 3.9784 1.3915", "O 1.2901 0.9392 -6.3091", "O 1.3915 6.2077 0.9392", "O 3.5261 -1.2901 -5.8568", "O 3.5261 6.2077 -0.9392", "O 1.3915 -1.2901 -3.9784", "O 3.5261 3.6275 -3.9784", "O 1.3915 1.2901 -0.9392", "O 1.3915 3.6275 -5.8568", "O 3.5261 1.2901 0.9392"], "static_permittivity_in_r2SCAN_xx_yy_zz": [15.6, 15.6, 15.6], "supercells": {"small": {"atoms": 80, "nearest_image_Å": 9.8}, "main": {"atoms": 160, "nearest_image_Å": 13.9, "matrix": [[1, 2, 1], [-2, -1, -1], [-1, 0, 1]], "k_point": [-0.02, -0.23, 0.5]}, "large": {"atoms": 320, "nearest_image_Å": 17}}}, "notes_on_the_results": {"notes_with_values_in_HSE06_unless_they_name_another_method": ["Mg_Sc–N_O(+4) is metastable: in r²SCAN the same atoms are 0.37 eV lower as another defect, which isn't counted and wasn't itself searched. There: One Mg lies between the sites, with 5 O at 1.93 to 2.27 Å, 1 N at 2.23 Å and 2 Sc at 2.66 Å. One N lies 0.83 Å from a 6-fold site of Sc, with 2 O at 1.25 to 1.26 Å and 1 Mg at 2.23 Å. A 4-fold site of O is empty, 2.21 Å from the Mg and 2.41 Å from the N. Those two atoms are 2.23 Å apart.", "Mg_Sc–N_O(+4) has more of the host's atoms off their sites than at -2, so its further carriers may be held by the rearranged host as much as by the defect.", "Mg_Sc(+1) has a state in which atoms of the host have joined or left their sites to take the further holes, which isn't counted. It would lie under the less positive charges for a Fermi level below 1.00 eV. The state that is given lies 0.79 eV above it.", "Mg_Sc(+2) has a state in which atoms of the host have joined or left their sites to take the further holes, which isn't counted. It would lie under the less positive charges for a Fermi level below 0.77 eV.", "In HSE06 the host traps a hole by itself, 0.19 eV from the band's edge, so a further one that a defect holds no more than 0.05 eV deeper isn't counted."]}, "run_times": ["search of many r²SCAN relaxations, four at a time, in the small cell, 15 runs (80 atoms): 726 to 2,142 s each on 16 vCPUs (AMD EPYC, Intel Xeon).", "r²SCAN relaxation, in the main cell, 83 runs: 48 to 407 s each on 8 vCPUs (AMD EPYC, Intel Xeon).", "HSE06 band edges, in the primitive cell (40 atoms): 11 s on 32 vCPUs (AMD EPYC).", "r²SCAN band edges, in the primitive cell, 2 runs (40 atoms): 11 to 17 s each on 32 vCPUs (AMD EPYC).", "HSE06 relaxation, in the main cell, 39 runs: 6 to 34 s each on one H100.", "r²SCAN relaxation, in the large cell, 9 runs: 5 to 13 s each on one H100.", "PBE0 relaxation, in the main cell, 9 runs: 6 to 13 s each on one H100.", "PBE0 band edges, in the primitive cell (40 atoms): 13 s on 32 vCPUs (AMD EPYC)."]}